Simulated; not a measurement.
{"formula": "CrPd9Te2", "space_group": "P4/mmm", "property": "electric field gradients and quadrupole couplings", "method": {"name": "r²SCAN", "program": "our DFT code", "known_error": "In our tests on 74 crystals, none a known magnet or with a U, 83 quadrupole couplings lay typically 10% from the measured ones, but small ones can be far off, and in four salts with nearly degenerate d orbitals Fe's Mössbauer splittings were mostly 1.6 to 3 times too large."}, "notes": ["The gradients are for atoms at rest. Vzz is the tensor's principal value of largest size. A coupling is the size of eQVzz/h, for the isotope's tabulated quadrupole moment Q (Stone, IAEA, INDC(NDS)-0833, 2021). A site's number counts its element's sites in the structure's order.", "Spin–orbit coupling is left out, which can move the gradients at and beside Te. In our tests it moved some heavy elements' by next to nothing, and Bi's in Bi₂Se₃ by over half.", "The gradients are those of the magnetic state, whose order, uneven filling of the orbitals or slight distortion can give a site a gradient or an asymmetry that the structure's symmetry forbids. Where it makes a site's atoms differ, the largest is given. An NQR line leaves out the hyperfine field of that order, which would split it.", "The remaining notes are on the crystal's structure and ground state.", "r²SCAN can give a metal moments that are too large, or that the real one lacks, and can choose the wrong order."], "caution": "Some of these results are doubtful; see the notes after them.", "values": {"sites": {"Cr": {"Vzz_1e21_V_per_m2": -0.64, "asymmetry": 0.0, "Vzz_axis": "along c", "isotope": "53Cr", "quadrupole_coupling_size_MHz": 2.32, "highest_NQR_line_MHz": 1.16}, "Pd1": {"Vzz_1e21_V_per_m2": -3.5, "asymmetry": 0.0, "isotope": "105Pd", "quadrupole_coupling_size_MHz": 55.9, "highest_NQR_line_MHz": 16.8}, "Pd2": {"Vzz_1e21_V_per_m2": -8.69, "asymmetry": 0.11, "isotope": "105Pd", "quadrupole_coupling_size_MHz": 139, "highest_NQR_line_MHz": 41.5}, "Pd3": {"Vzz_1e21_V_per_m2": -8.45, "asymmetry": 0.0, "isotope": "105Pd", "quadrupole_coupling_size_MHz": 135, "highest_NQR_line_MHz": 40.5}, "Pd4": {"Vzz_1e21_V_per_m2": -6.71, "asymmetry": 0.2, "isotope": "105Pd", "quadrupole_coupling_size_MHz": 107, "highest_NQR_line_MHz": 31.9}, "Te": {"Vzz_1e21_V_per_m2": 4.12, "asymmetry": 0.0}}}, "structure": {"cell": {"a": 4.013, "c": 11.98}, "sites": [["Cr", "1a", 0, 0, 0], ["Pd", "1c", 0.5, 0.5, 0], ["Pd", "2e", 0, 0.5, 0.5], ["Pd", "2h", 0.5, 0.5, 0.3344], ["Pd", "4i", 0, 0.5, 0.1592], ["Te", "2g", 0, 0, 0.3216]], "relaxed_in": "r²SCAN", "starting_structure": "a calculated one from the Alexandria database"}, "ground_state": {"method": "r²SCAN", "program": "our DFT code", "energy_above_hull_meV_per_atom": 75, "magnetic_order": "antiferromagnetic"}, "notes_on_the_results": {"notes": ["At Cr, a coarser mesh of k-points changes the gradient by 11%.", "By Löwdin's projections, Cr's d orbitals hold 4.84 electrons, and dxy + dx²−y² − (dxz + dyz)/2 − dz² is −0.06, with z along the axis of Vzz. These counts move charge from anions to cations, so they compare only between sites with like neighbours, and to about 0.03 electron. A positive imbalance makes Vzz more positive, but uneven p orbitals, which aren't counted, often outweigh it.", "The gradient at Pd1, Pd2, Pd3 and Pd4 is what is left of large parts that cancel. In our repeats of gradients over 0.3 × 10²¹ V/m² that passed our other checks, our DFT code's and VASP's sizes differed by over a quarter at 3 of 36 sites of Pd and 12 of 55 of Pt.", "At Pd1, Pd2, Pd3, Pd4 and Te, a coarser mesh of k-points may change the gradient by up to a quarter, or by 0.04 × 10²¹ V/m² where it is small."]}, "run_times": {"this_property": ["Our DFT code, r²SCAN single point with electric field gradients, 2 runs (24 atoms, spin-polarised): 39 s (243 k-points) and 91 s (512 k-points) on 16 vCPUs (AMD EPYC).", "Our DFT code, r²SCAN single point (24 atoms, 243 k-points, spin-polarised): 53 s on 16 vCPUs (AMD EPYC).", "Together these used 49 vCPU-minutes."]}}